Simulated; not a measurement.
{"formula": "K5AuP2", "space_group": "P6_3/mmc", "property": "point defect", "of": {"defect": "K on Au's site"}, "method": {"name": "r²SCAN+rVV10 supercell at one k-point, searched from several starting structures in PBEsol, corrected for its size, and set against HSE06's band edges", "program": "VASP 6.6.1, with our DFT code for the band edges and the permittivity, and pydefect 0.10.1 for the correction"}, "notes": ["Charges from +2 to −2 were calculated, in a supercell of 48 atoms whose images lie 9.7 Å apart. There, at one mean-value k-point, away from Γ, VASP relaxed 17 defect structures with PBEsol, and then, with r²SCAN+rVV10, the best at each charge that the defect held. A relaxation stops, often at its first step in the second functional, once it is predicted to gain under 4 meV more in the first or 8 meV in the second, and that gain is counted. One that runs out of steps may have up to 50 meV left. The size correction (after Kumagai and Oba) uses a static permittivity of 7.5 to 19.8 by axis."], "caution": "Some of these results are doubtful; see the notes after them.", "values": {"host_band_gap_eV": 1.23, "stable_charges": [0], "further_charges_may_be_stable": true, "transition_levels": [], "formation_energy_with_fermi_level_at_valence_band_top_eV": {"0": 0.93, "-1": 2.81}, "formation_energy_with_fermi_level_in_mid_gap_eV": 0.93, "growth_for_these_energies": {"favours_the_defect": "most", "chemical_potentials_from_elements_at_0_K_eV": {"K": 0.0, "Au": -1.03}, "in_equilibrium_with": ["solid K₃P from the Materials Project"]}, "opposite_growth": {"chemical_potentials_from_elements_at_0_K_eV": {"K": 0.0, "Au": -0.71}, "in_equilibrium_with": ["solid K₂AuP from the Materials Project"], "adds_to_formation_energy_eV": 0.32}}, "structure": {"cell": {"a": 5.597, "c": 18.645}, "sites": [["K", "2c", "1/3", "2/3", 0.25], ["K", "4e", 0, 0, 0.1466], ["K", "4f", "1/3", "2/3", 0.049], ["Au", "2d", "1/3", "2/3", 0.75], ["P", "4f", "1/3", "2/3", 0.6221]], "relaxed_in": "r²SCAN+rVV10", "starting_structure": "a measured one from the Crystallography Open Database"}, "ground_state": {"method": "r²SCAN+rVV10", "program": "our DFT code", "energy_above_hull_meV_per_atom": 0, "magnetic_order": "none"}, "notes_on_the_results": {"notes": ["Aligned by the mean electrostatic potential, HSE06's valence-band top lies 0.28 eV below r²SCAN+rVV10's, and its conduction-band bottom 0.13 eV above r²SCAN+rVV10's, whose gap is 0.83 eV with the supercell's settings. These values leave out spin–orbit coupling, which hardly changes the ground state's gap. Unless it is said below, a deep level stays put while those edges move, so its depth changes by that edge's shift.", "At a charge of 0, it has 2 P at 3.16 Å and 7 K at 3.37 to 3.85 Å, where Au had 2 P at 2.38 Å and 3 K at 3.23 to 3.76 Å, and lies 1.9 Å off the site, and one K atom has moved 2.0 Å towards the defect's site. At a charge of +1 the defect has the localised hole. It is shared by two P, which close from 4.86 to 4.55 Å and hold 28% of its orbital each.", "The following capture's numbers are only for information, and aren't settled, since the energy of one of its two charges isn't. At a charge of +1 the defect can capture an electron from the conduction-band bottom, which frees 1.00 eV. The atoms then move, by 4.1 amu^½ Å in mass-weighted distance, and give 0.24 eV to phonons, so the emission peaks at 0.76 eV. Of that relaxation, 0.13 eV is the correction for the cell's size, mostly for the ions' polarisation beyond it. The motion and its forces are only those within the cell. By the forces that set off that motion, the phonons' mean energy is 18 meV, and so the Huang–Rhys factor is 13. That makes the band 0.15 eV wide at half its height in the cold, and 0.27 eV at 300 K. The two states' parabolas cross 0.61 eV up, which is the classical barrier to capture without light. Any error in HSE06's gap passes into these energies.", "At a charge of +1 no opposite charge draws the hole, and the perfect crystal may trap one about as deeply, as it did in about half of our other such cases. So that charge's energy and levels aren't settled. Whether a charge more positive than 0 is stable isn't known, since that turns on an energy that this method can't give.", "These numbers aren't settled, and are only for information. With the Fermi level at the valence-band top, the formation energy came out at 0.70 eV at a charge of +1. A localised carrier's energy is from an orbital of the distorted cell without it, and moves with its band edge from r²SCAN to HSE06. Counted from the valence-band top, the runs put the level (+1/0) at 0.23 eV.", "With the Fermi level at the valence-band top, the formation energy is 5.37 eV at a charge of −2. By these runs that charge is never stable, and in a larger cell the defect may not keep it.", "At a charge of −1, where it isn't stable, the last carriers may be the band's own, which only so small a cell holds near the defect. An electron that might trap itself beside it wasn't sought. Only the nearest neighbours are listed, so longer bonds may be left out.", "The remaining notes are on the crystal's structure and ground state.", "At its size, the gap in r²SCAN+rVV10 is typically 20 to 40% too narrow, by our tests, and can be under half the real one."], "on_the_method": {"known_error": "This sort of defect wasn't checked systematically, but donors' levels deeper than 0.1 eV were 0.4 eV from measured ones on average, and anion vacancies' 0.6 eV; formation energies were 0.5 eV off for Schottky and Frenkel pairs, nearly all in halides, and a like calculation of neutral oxygen vacancies was 0.8 eV off."}}, "run_times": {"this_property": ["Our DFT code, r²SCAN single point, 2 runs (16 atoms): 14 s (32 k-points) and 22 s (98 k-points) on 4 vCPUs (AMD EPYC).", "Our DFT code, r²SCAN single point with band energies (16 atoms, 72 k-points, bands at 47 k-points): 10 s on 16 vCPUs (AMD EPYC).", "Our DFT code, r²SCAN single point with band energies (16 atoms, 72 k-points, bands at 8 k-points): 22 s on 4 vCPUs (AMD EPYC).", "Our DFT code, HSE06 single point with band energies (16 atoms, 50 k-points, bands at 1 k-point): 73 s on 32 vCPUs (AMD EPYC).", "Our DFT code, r²SCAN single point with band energies (16 atoms, 54 k-points, bands at 4 k-points): 12 s on 4 vCPUs (AMD EPYC).", "Our DFT code, r²SCAN DFPT Γ-point phonons, permittivity and Born charges with their ground state (16 atoms, 72 k-points, further k-points of its own for the field's response): 91 s on 16 vCPUs (AMD EPYC).", "Our DFT code, r²SCAN DFPT Γ-point phonons with their ground state (16 atoms, 243 k-points): 1.7 min on 16 vCPUs (AMD EPYC).", "pydefect, finite-size charge corrections, 19 runs: 2 to 7 s each on 4 vCPUs (AMD EPYC), summing to 56 s.", "Its runs, timed or not, include those on the perfect crystal, and any on an element, but not those behind its hull of competing phases."]}}